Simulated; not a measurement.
{"formula": "C6H12CaO12Zn", "space_group": "C2/c", "property": "relaxed structure and formation energy", "method": {"name": "r²SCAN+rVV10", "program": "dft", "known_error": "On molecular and organic crystals with hydrogen in our tests, none with a Hubbard U, it put 14 formation energies 0.1 eV per atom below their measured enthalpies, and made volumes 5% too small, on average. Its competing phases and elements may have used any of our builds. Put on one zero, their energies agreed within 0.13 meV per atom in nine of ten, but about one magnetic run in fifty ended in another state."}, "notes": ["The hull is built from a list of measured and predicted phases of these elements, in the same method. Most of those were relaxed by a learned potential and then loosely by DFT, which in a few left the potential's cell as it was.", "The formation energy leaves out zero-point energy, which matters with so much hydrogen.", "An organic compound can lie far above the hull and still keep, since its bonds change only over high barriers.", "The groups are judged by their atoms' distances, and leave out bonds to metals.", "A label such as H1 counts that element's sites, in the structure's order.", "Our list of phases has no other structure of this formula, so none was compared.", "The gap in r²SCAN+rVV10 is typically 20 to 30% too narrow, by our tests."], "structure": {"cell": {"a": 13.425, "b": 7.555, "c": 12.978, "beta": 120.24}, "sites": [["Ca", "4e", 0, 0.1248, 0.25], ["Zn", "4c", 0.25, 0.25, 0], ["H", "8f", 0.039, 0.192, 0.9738], ["H", "8f", 0.1008, 0.3065, 0.0901], ["H", "8f", 0.1133, 0.3802, 0.6247], ["H", "8f", 0.1485, 0.3299, 0.4512], ["H", "8f", 0.1676, 0.1418, 0.5092], ["H", "8f", 0.2533, 0.3363, 0.7441], ["C", "8f", 0.1267, 0.169, 0.7396], ["C", "8f", 0.1575, 0.4973, 0.2912], ["C", "8f", 0.1626, 0.3495, 0.7194], ["O", "8f", 0.0715, 0.0696, 0.6512], ["O", "8f", 0.109, 0.2215, 0.4522], ["O", "8f", 0.1028, 0.2749, 0.0182], ["O", "8f", 0.1129, 0.3561, 0.2358], ["O", "8f", 0.1525, 0.1168, 0.8436], ["O", "8f", 0.2009, 0.4877, 0.9032]], "relaxed_in": "r²SCAN+rVV10", "before_relaxation": {"source": "a measured one from the Crystallography Open Database", "space_group": "C2/c", "cell": {"a": 13.974, "b": 7.545, "c": 13.173, "beta": 119.79}, "sites": [["Ca", "4e", 0, 0.1288, 0.25], ["Zn", "4c", 0.25, 0.25, 0], ["H", "8f", 0.0532, 0.205, 0.9774], ["H", "8f", 0.107, 0.288, 0.0837], ["H", "8f", 0.1168, 0.3809, 0.6416], ["H", "8f", 0.1431, 0.313, 0.4615], ["H", "8f", 0.1527, 0.148, 0.5005], ["H", "8f", 0.2378, 0.3416, 0.7394], ["C", "8f", 0.1267, 0.1719, 0.7444], ["C", "8f", 0.1571, 0.4954, 0.295], ["C", "8f", 0.1624, 0.3517, 0.7238], ["O", "8f", 0.0666, 0.0793, 0.6576], ["O", "8f", 0.1037, 0.219, 0.4512], ["O", "8f", 0.1089, 0.2638, 0.0222], ["O", "8f", 0.1152, 0.3547, 0.2418], ["O", "8f", 0.1577, 0.1157, 0.8467], ["O", "8f", 0.198, 0.4873, 0.9046]]}}, "values": {"formation_energy_eV_per_atom": -1.176, "energy_above_hull_meV_per_atom": 69, "cohesive_energy_eV_per_atom": 4.69, "band_gap_eV": 4.64, "gap_is_direct": false, "least_direct_gap_eV": 4.7, "density_g_per_cm3": 2.23, "volume_Å3_per_atom": 8.88, "magnetic_order": "none", "covalent_groups_of_non_metals_per_formula_unit": {"H2O": 4, "C3H2O4": 2}, "dimensions_of_bonding": 2, "is_polar": false, "nearest_neighbours_Å": {"H–O": 0.97, "H–C": 1.09, "C–O": 1.25, "Zn–O": 2.04, "Ca–O": 2.38}, "neighbours": {"Ca": "8 O at 2.38 to 2.55 Å", "Zn": "6 O (2 at 2.04, 2 at 2.10 and 2 at 2.11 Å) [ZnO₆ octahedron]", "H1, H2, H4 and H5": "1 O at 0.97 to 0.98 Å, facing 1 O at 1.80 to 1.93 Å (O–H···O 159 to 174°)", "H3 and H6": "1 C at 1.09 to 1.10 Å", "C1 and C2": "2 O at 1.25 to 1.28 Å (120 to 123° apart) and 1 C at 1.51 Å", "C3": "2 H at 1.09 and 1.10 Å (108° apart) and 2 C at 1.51 Å (C–C–C 118°)", "O1 and O4": "1 C at 1.25 to 1.26 Å and 1 Ca at 2.38 to 2.44 Å", "O2": "2 H at 0.97 and 0.98 Å (107° apart) and 1 Ca at 2.39 Å", "O3": "2 H at 0.98 Å (106° apart) and 1 Zn at 2.11 Å", "O5": "1 C at 1.28 Å, 1 Zn at 2.04 Å (C–O–Zn 127°) and 1 Ca at 2.55 Å", "O6": "1 C at 1.27 Å and 1 Zn at 2.10 Å (C–O–Zn 126°)"}, "shortest_distances_of_other_pairs_Å": {"Ca–C": 2.84}, "lowest_mixture_of_other_formulas": [{"formula": "CaCO3·6H2O", "space_group": "C2/c", "share_of_atoms": 0.719, "formation_energy_eV_per_atom": -1.38, "structure_is_from": "the Materials Project"}, {"formula": "ZnCO3", "space_group": "R-3c", "share_of_atoms": 0.156, "formation_energy_eV_per_atom": -1.623, "structure_is_from": "the Materials Project"}, {"formula": "C", "share_of_atoms": 0.125}], "energy_above_that_mixture_meV_per_atom": 69}, "measured": ["Measured at 292 K: a = 13.974 Å, b = 7.545 Å, c = 13.173 Å and β = 119.79° (Fu et al., Acta Crystallographica C, 2006; COD 2015341). The relaxed volume is 5.7% smaller. In the measured cell, the relaxed fractional coordinates put every atom but H within 0.16 Å of its measured place, and every H within 0.23 Å. A measured place of H is often rough, above all where it was found with X-rays, which hardly see H and put it too near the atom that it is bonded to.", "Measured: volume 9.42 Å³/atom (292 K, diffraction)."], "notes_on_the_results": {"notes": ["DFT reaches this structure both by itself and after a learned potential has taken the relaxation's first steps. No distortion of lower symmetry was looked for, except any that an order of spins or orbitals brings, so the crystal may be unstable against one.", "Its volume ends 6% smaller than in the measured structure from which it began. The calculation leaves out thermal and zero-point expansion.", "Through its 8 O, Ca shares corners with 2 Zn. Through its 6 O, Zn shares corners with 2 Ca. That count leaves out C.", "The strongest bonds, judged by their lengths, form layers, and the shortest contact between those is H–O at 1.85 Å. Between atoms other than H it is O–O at 2.82 Å.", "The formation energy is relative to fcc Ca, hcp Zn, H₂ molecules, graphite and O₂ molecules.", "The relaxed crystal is itself among the listed phases, and the Materials Project or the COD lists a sample in its space group.", "No moments survive from a start with parallel spins.", "The band gap is indirect, from the zone-boundary point k = (0.5, 0.5, −0.5) to Γ. The least direct gap lies at Γ. Here k is in the reciprocal axes of the conventional cell."]}, "run_times": {"relaxation_and_ground_state": ["The learned potential PET-MAD, first guess at the structure, which DFT may not use (64 atoms): 24 s on 4 vCPUs (Intel Xeon).", "r²SCAN+rVV10 single point, 2 runs (64 atoms, spin-polarised): 14 s (18 k-points) and 14 s (15 k-points) on 16 vCPUs (AMD EPYC).", "r²SCAN+rVV10 relaxation, 4 runs (64 atoms): from 18 s (12 k-points, 7 steps) to 23 s (12 k-points, 9 steps) on 16 vCPUs (AMD EPYC), summing to 82 s.", "r²SCAN+rVV10 single point with band energies, 2 runs (64 atoms, 18 k-points): 17 s (bands at 26 k-points) and 19 s (bands at 34 k-points) on 16 vCPUs (AMD EPYC).", "Together these used 41 vCPU-minutes."]}}